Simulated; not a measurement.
{"formula": "Fr2AsCl5", "space_group": "I4mm", "property": "refractive index and optical absorption", "method": {"name": "r²SCAN+rVV10 by independent particles, moved to HSE06's gap, without excitons, local fields, phonons or spin–orbit coupling", "program": "dft", "known_error": "In our tests on 54 crystals with direct gaps over 1.2 eV, it missed the refractive index measured below the gap by 3% on average, while Abbe numbers were about a quarter too high, and absorption near the edge was often only half the measured."}, "notes": ["The onsets rest on HSE06's gap, which is too narrow in such halides, and leave out excitons, which lower a real edge and so take back part of that error. In our tests on five, that gap lay from 1.5 eV under the measured edge of absorption to 0.3 above it.", "Coordinates of k are in the reciprocal axes of the conventional cell.", "The remaining notes are on the crystal's structure and ground state.", "Nearly all the compounds of Fr from which the hull is built are copies of like elements' compounds, so a missing competing phase is likelier than usual.", "The gap of a halide in r²SCAN+rVV10 is typically 25 to 35% too narrow, by our tests."], "values": {"refractive_index_at_long_wavelengths": 1.82, "electronic_permittivity": 3.31, "refractive_index_at_589_nm": 1.87, "refractive_index_at_589_nm_by_polarisation": {"across c": 1.92, "along c": 1.75}, "birefringence_at_long_wavelengths": 0.144, "birefringence_at_589_nm": 0.174, "abbe_number": 23, "onset_of_direct_absorption_at_1_per_μm_eV": 4.32, "onset_above_band_gap_eV": 0.24, "onset_of_direct_absorption_at_10_per_μm_eV": 4.36, "direct_absorption_at_589_nm_per_μm": 0, "efficiency_of_an_ideal_solar_cell_0.5_μm_thick_by_direct_absorption_percent": 0.0}, "structure": {"cell": {"a": 7.686, "c": 9.461}, "sites": [["Fr", "4b", 0, 0.5, 0], ["As", "2a", 0, 0, 0.2427], ["Cl", "2a", 0, 0, 0.0088], ["Cl", "8c", 0.2301, 0.2301, 0.2499]], "relaxed_in": "r²SCAN+rVV10", "starting_structure": "a guess, made by putting other elements into another crystal's structure, with its cell estimated from like compounds, by learned potentials and a fit to DFT's volumes"}, "ground_state": {"method": "r²SCAN+rVV10", "program": "dft", "energy_above_hull_meV_per_atom": 40, "magnetic_order": "none"}, "notes_on_the_results": {"notes": ["Every transition is moved up by 0.73 eV, which makes the least direct gap 4.32 eV, as in HSE06. The band gap in HSE06 is 4.08 eV, and without phonons nothing is absorbed between the two.", "The transition across r²SCAN+rVV10's least direct gap, at the zone-boundary point k = (0.5, 0, 0.5), is weak: its Kane energy 2|p|²/m is 0.97 eV, as a mean over polarisations (1.3 across c and 0.26 along c). The first transition at that point whose mean Kane energy is 1 eV or more lies 0.86 eV higher. But absorption is strong just above that gap, so the transition across the least direct gap doesn't describe the edge.", "Up to 11 eV, the mean ε₂, smoothed by 0.1 eV, has 5 peaks, of which the lowest in energy and the most prominent are 1.3 at 4.4 eV, 6.3 at 5.3 eV, 4.4 at 6.6 eV and 3.3 at 8.5 eV."]}, "run_times": {"this_property": ["HSE06 single point with band energies (8 atoms, 16 k-points, bands at 2 k-points): 19 s on 16 vCPUs (Intel Xeon).", "r²SCAN+rVV10 single point with independent-particle optics, 2 runs (8 atoms, 75 k-points): 62 s (1 k-point for the optics, 23 empty bands) and 3.6 min (49 empty bands, k·p interpolation between the k-points) on 4 vCPUs (Intel Xeon).", "Together these used 24 vCPU-minutes."]}}